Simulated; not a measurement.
{"formula": "NbN2F5", "space_group": "Imm2", "property": "Bader charges", "method": {"name": "r²SCAN+rVV10, with Bader's analysis of the density", "program": "our DFT code", "known_error": "In our tests on over 100 crystals, our DFT code's and VASP's mean charges of an element differed by 0.01 e in the median, and by about 0.3 e at most, in perchlorates, where our DFT code's match a calculation with all the electrons."}, "notes": ["Sites are numbered by element in the order of the structure's list, and are given only where an element's atoms differ by 0.05 e or more.", "A Bader charge is not an oxidation state: in a salt it's usually smaller, and in an alloy it also counts how the atoms share the space.", "Our own script averages the atoms' charges, and gives any maximum of the density on a bond between two like atoms of a non-metal or metalloid to those atoms.", "The remaining notes are on the crystal's structure and ground state.", "The gap of a halide in r²SCAN+rVV10 is typically 25 to 35% too narrow, by our tests."], "structure": {"cell": {"a": 7.185, "b": 8.498, "c": 4.198}, "sites": [["Nb", "2a", 0, 0, 0], ["N", "4c", 0.4239, 0, 0.4026], ["F", "2a", 0, 0, 0.4517], ["F", "8e", 0.1786, 0.152, 0.912]], "relaxed_in": "r²SCAN+rVV10", "starting_structure": "a calculated one from the Alexandria database"}, "values": {"mean_charges_e": {"Nb": 3.12, "N": 0.0, "F": -0.63}, "charges_of_unlike_sites_e": {"F1": -0.68, "F2": -0.61}, "mean_basin_volumes_Å3": {"Nb": 9.1, "N": 16.3, "F": 15.7}}, "ground_state": {"method": "r²SCAN+rVV10", "program": "our DFT code", "energy_above_hull_meV_per_atom": 61, "magnetic_order": "none"}, "notes_on_the_results": {"notes": ["The basins leave out 6% of the cell, where the density is under 0.001 electrons per bohr³."]}, "run_times": {"this_property": ["Our DFT code, r²SCAN+rVV10 single point with Bader charges (8 atoms, 360 k-points): 23 s on 4 vCPUs (AMD EPYC)."]}}